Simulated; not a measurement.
{"formula": "Cs2ThBr4Cl2", "space_group": "C2/m", "property": "band gap", "method": {"name": "HSE06, without phonons or spin–orbit coupling, but for the values that name the coupling", "program": "dft"}, "notes": ["HSE06's band edges were sought on its k-mesh, at points where the ground state's bands lie at or near their edges, and where its own levels pointed to a narrower gap. So a place that symmetry doesn't fix is usually taken from those bands, and is only rough.", "The change that spin–orbit coupling makes to the gap is from HSE06 made self-consistent with it.", "Coordinates of k are in the reciprocal axes of the conventional cell."], "structure": {"cell": {"a": 13.27, "b": 7.882, "c": 6.212, "beta": 91.88}, "sites": [["Cs", "4i", 0.3314, 0, 0.7382], ["Th", "2a", 0, 0, 0], ["Br", "8j", 0.0906, 0.2596, 0.7546], ["Cl", "4i", 0.1666, 0, 0.2516]], "relaxed_in": "r²SCAN+rVV10", "starting_structure": "a calculated one from the Alexandria database"}, "values": {"band_gap_eV": 5.38, "gap_type": "indirect", "valence_top_at": "near k = (0.83, 0, −0.3)", "conduction_bottom_at": "Γ", "least_direct_gap_eV": 5.42, "least_direct_gap_at": "Γ", "band_gap_with_spin_orbit_eV": 5.32, "gap_type_with_spin_orbit": "indirect, but nearly direct", "least_direct_gap_with_spin_orbit_eV": 5.34}, "ground_state": {"method": "r²SCAN+rVV10", "program": "dft", "energy_above_hull_meV_per_atom": 6, "band_gap_eV": 4.55, "band_gap_with_spin_orbit_eV": 4.47, "magnetic_order": "none"}, "notes_on_the_results": {"on_the_method": {"known_error": "In our tests on ten ionic halides to which it gave 4 to 6 eV, HSE06 was 1.1 to 2.6 eV narrower than the measured band gap."}}, "run_times": {"this_property": ["HSE06 single point with band energies, 2 runs (9 atoms, 18 k-points): 10 s (bands at 1 k-point) and 13 s (bands at 6 k-points) on 16 vCPUs (Intel Xeon).", "HSE06+SOC single point with band energies (9 atoms, 18 k-points, bands at 1 k-point): 56 s on 16 vCPUs (Intel Xeon).", "Together these used 21 vCPU-minutes."]}}